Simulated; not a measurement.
{"material": "amorphous Hf₀.₇Ta₀.₃O₂.₁₅ on monolayer MoSe₂", "family": "amorphous insulators on monolayer channels", "design": {"channel": "MoSe2", "host": "Hf", "guest": "Ta", "share": 0.3, "nitrogen": 0}, "what": "one periodic stack of amorphous Hf₀.₇Ta₀.₃O₂.₁₅ and monolayer MoSe₂, with two interfaces", "formula": "Hf28Mo12Ta12H8O90Se24", "method": "A stack is periodic, with one perfect trigonal prismatic sheet of 12 formula units between the two faces of a film of the insulator. The film was melted and quenched alone by the learned potential PET-MAD, with every mass set to 25 u, and four hydrogens on each face, which extra anions balance (two H₂O in an oxide). Restraints kept it within 21 Å, the anions apart, and each hydrogen on an anion near its face. That potential, with D3's dispersion, laid the sheet on the film and set the stack's height. Then r²SCAN+rVV10 relaxed its atoms for up to about eight steps at Γ, and r²SCAN at one other k-point lined up the sheet and the film's middle by the potentials at their atoms. The insulator's edges are medians over 6 cells of the glass alone, which PET-MAD quenched and r²SCAN relaxed. They are from PBE0 with 1/ε∞ of exact exchange, in one snapshot of PET-MAD's zero-point and 300 K vibrations. The sheet is cut from the 2H crystal, as r²SCAN+rVV10 relaxes that. Its edges are the free sheet's in HSE06, each moved as spin–orbit coupling moves r²SCAN's. The code is our DFT code, but for the crystal, the spin–orbit shifts and the glass's ε∞, which are VASP's.", "check_against_measurements": {"summary": "This method failed its check, against 20 barriers for holes by photoemission on MoS₂ and WS₂ of one or more layers. A change of insulator was 1.31 eV off (root mean square), where 0.5 was allowed and predicting no change gives 1.28. The values were 1.0 eV off, and the worst, one each of TiO₂ and ZnO, 2.5 eV. Three changes of channel on silica were 0.95 eV off, against 0.57. Six conduction edges by internal photoemission were from 0.4 eV too low to 1.4 eV too high. These figures are from before hydrogen was tethered to the anions in the melt. The channel's gap, which the barrier for electrons subtracts, is unchecked, as are the density, the permittivity and the bonds.", "properties": {}}, "caveats": ["The barriers rest on the dipoles of the film's faces, which the potential and the assumed amount of hydrogen set, and the standard errors leave that out. The potential feels no long-range field, and nothing keeps a film unpolarised. So a stack's barriers are for the film's middle, between faces whose own can differ by 2 eV. An insulator that is grown on a sheet may meet it quite differently, and its screening of the sheet's gap isn't included.", "A stack has a gap if r²SCAN gives it over 0.3 eV at its one k-point. The others are averaged in, and the mean is unsound if they are the majority.", "By our own rule, a cell is partly crystallised if its cations' strongest Bragg peak is over half a perfect crystal's. Glassy ones have 0.15 to 0.4 of it, and some lie between.", "The hybrid's gaps of these glasses can miss those of real films by about 2 eV either way. Silica's is 9.9 eV against a measured 8.9 (Afanas'ev and Stesmans, 2000).", "The quick quench leaves defects in some films, such as molecules of water, or silicon with under four anions."], "this_stack": {"electron_barrier_ev": 1.199, "hole_barrier_ev": 2.764, "r2scan_gap_at_one_k_point_ev": 2.001}, "mean_of_all_stacks": {"electron_barrier_ev": 1.272, "hole_barrier_ev": 2.693, "percent_with_a_gap": 100.0}, "partly_crystallised": false, "strongest_bragg_peak_of_the_cations": 0.199, "closest_pair_across_without_hydrogen": {"atoms": "Se–O", "angstrom": 2.96}, "hydrogens_on_no_anion": 0, "oxygens_with_two_or_more_hydrogens": 0, "quench_ps": 13.8, "structure_from_learned_potential": {"lattice_angstrom": [[11.46, 0.0, 0.0], [-5.73, 9.924, 0.0], [0.0, 0.0, 26.178]], "sites_fractional": [["Mo", 0.1616, 0.6687, 0.062], ["Se", 0.8278, 0.3351, 0.9985], ["Se", 0.828, 0.3343, 0.125], ["Mo", 0.3281, 0.0016, 0.0616], ["Se", 0.9944, 0.6671, 0.9986], ["Se", 0.9943, 0.6697, 0.125], ["Mo", 0.1614, 0.1682, 0.0614], ["Se", 0.8274, 0.8347, 0.9977], ["Se", 0.8297, 0.8393, 0.1224], ["Mo", 0.3288, 0.5014, 0.062], ["Se", 0.9963, 0.1701, 0.9975], ["Se", 0.994, 0.1675, 0.1243], ["Mo", 0.4949, 0.8352, 0.0614], ["Se", 0.1624, 0.5021, 0.9989], ["Se", 0.1611, 0.5017, 0.1247], ["Mo", 0.4938, 0.3333, 0.0625], ["Se", 0.162, 0.002, 0.9979], ["Se", 0.1605, 0.0012, 0.1247], ["Mo", 0.6616, 0.6686, 0.0615], ["Se", 0.3291, 0.3352, 0.9986], ["Se", 0.3271, 0.3339, 0.1251], ["Mo", 0.8283, 0.0036, 0.0601], ["Se", 0.4949, 0.6678, 0.9984], ["Se", 0.4958, 0.6692, 0.1249], ["Mo", 0.6613, 0.1681, 0.0616], ["Se", 0.3277, 0.8347, 0.9986], ["Se", 0.3283, 0.8354, 0.1247], ["Mo", 0.8279, 0.5009, 0.0622], ["Se", 0.4947, 0.1683, 0.9986], ["Se", 0.4945, 0.1669, 0.1252], ["Mo", 0.9949, 0.8356, 0.0609], ["Se", 0.659, 0.4984, 0.0], ["Se", 0.6616, 0.502, 0.1253], ["Mo", 0.9945, 0.3347, 0.0616], ["Se", 0.6599, 0.0018, 0.9976], ["Se", 0.6621, 0.0015, 0.1242], ["O", 0.2111, 0.5646, 0.6095], ["Hf", 0.1052, 0.6343, 0.6512], ["Ta", 0.8729, 0.4643, 0.5526], ["O", 0.9122, 0.536, 0.4848], ["Ta", 0.506, 0.1698, 0.3772], ["Hf", 0.0122, 0.4445, 0.4453], ["Hf", 0.9997, 0.9369, 0.3708], ["Ta", 0.017, 0.576, 0.7893], ["Hf", 0.4934, 0.569, 0.3409], ["Hf", 0.2054, 0.6266, 0.5328], ["O", 0.7235, 0.0022, 0.4546], ["O", 0.0361, 0.4388, 0.5244], ["O", 0.7542, 0.5271, 0.5648], ["O", 0.118, 0.872, 0.4067], ["O", 0.4086, 0.056, 0.6361], ["O", 0.8485, 0.2612, 0.4363], ["O", 0.389, 0.3139, 0.591], ["O", 0.0784, 0.3212, 0.405], ["Hf", 0.255, 0.9489, 0.797], ["O", 0.1121, 0.9162, 0.7385], ["O", 0.6676, 0.0948, 0.6364], ["O", 0.7234, 0.1588, 0.808], ["O", 0.8215, 0.6339, 0.6597], ["O", 0.895, 0.033, 0.5328], ["Hf", 0.764, 0.473, 0.7001], ["O", 0.5628, 0.558, 0.2701], ["O", 0.0677, 0.1752, 0.7562], ["O", 0.2071, 0.3736, 0.237], ["O", 0.6724, 0.3464, 0.4153], ["O", 0.865, 0.3342, 0.3307], ["O", 0.1652, 0.1117, 0.2551], ["O", 0.1463, 0.1408, 0.3614], ["O", 0.0571, 0.0339, 0.6751], ["O", 0.5921, 0.3248, 0.6599], ["Hf", 0.9433, 0.6977, 0.4381], ["Hf", 0.8737, 0.1834, 0.3683], ["Hf", 0.7987, 0.7172, 0.2943], ["O", 0.5234, 0.717, 0.7071], ["O", 0.7755, 0.8446, 0.7278], ["O", 0.293, 0.028, 0.5087], ["O", 0.7589, 0.2814, 0.5385], ["O", 0.3495, 0.0173, 0.7273], ["O", 0.6257, 0.7634, 0.4407], ["O", 0.3019, 0.8228, 0.5675], ["Hf", 0.6293, 0.6722, 0.7655], ["O", 0.2239, 0.2383, 0.4862], ["O", 0.4236, 0.4852, 0.4273], ["O", 0.3057, 0.3915, 0.3347], ["O", 0.5252, 0.8192, 0.6213], ["O", 0.4927, 0.3219, 0.4974], ["O", 0.6068, 0.5331, 0.8207], ["O", 0.5478, 0.9575, 0.7178], ["O", 0.8524, 0.9925, 0.3745], ["Hf", 0.3923, 0.6278, 0.6441], ["O", 0.3192, 0.4349, 0.677], ["Ta", 0.1604, 0.2501, 0.2909], ["O", 0.9734, 0.894, 0.2976], ["O", 0.9473, 0.5957, 0.8515], ["Ta", 0.7399, 0.5065, 0.846], ["O", 0.6186, 0.5094, 0.367], ["Hf", 0.6383, 0.8826, 0.3799], ["O", 0.0253, 0.3391, 0.7014], ["O", 0.4462, 0.7024, 0.3706], ["O", 0.7321, 0.5916, 0.4607], ["Hf", 0.9631, 0.9628, 0.7611], ["O", 0.8246, 0.7802, 0.8054], ["O", 0.7991, 0.7369, 0.2193], ["O", 0.3729, 0.1083, 0.8399], ["Hf", 0.976, 0.0123, 0.5961], ["O", 0.9919, 0.5803, 0.7155], ["O", 0.3635, 0.9994, 0.367], ["O", 0.5067, 0.1028, 0.4466], ["O", 0.0479, 0.6478, 0.5764], ["O", 0.6083, 0.2791, 0.3216], ["Hf", 0.414, 0.7935, 0.7583], ["O", 0.2094, 0.5745, 0.4536], ["Hf", 0.5556, 0.136, 0.6939], ["O", 0.1983, 0.7374, 0.791], ["Ta", 0.4662, 0.3943, 0.6573], ["O", 0.2856, 0.6927, 0.6939], ["Hf", 0.6796, 0.9097, 0.6784], ["O", 0.8702, 0.7304, 0.3725], ["Ta", 0.7825, 0.8865, 0.4882], ["O", 0.1518, 0.8369, 0.6429], ["O", 0.5836, 0.0088, 0.5327], ["O", 0.3099, 0.2134, 0.6842], ["O", 0.4093, 0.2551, 0.3983], ["O", 0.6642, 0.0693, 0.364], ["O", 0.5576, 0.2348, 0.7606], ["O", 0.9105, 0.4372, 0.6276], ["O", 0.7754, 0.6316, 0.9015], ["O", 0.8789, 0.0518, 0.8106], ["O", 0.9445, 0.5427, 0.3933], ["O", 0.5056, 0.7222, 0.8007], ["O", 0.7967, 0.882, 0.6268], ["O", 0.8331, 0.0911, 0.7043], ["Hf", 0.136, 0.2487, 0.6863], ["O", 0.0138, 0.2019, 0.6213], ["Hf", 0.1436, 0.8611, 0.5584], ["O", 0.9871, 0.2018, 0.3031], ["Hf", 0.6799, 0.1432, 0.4801], ["Hf", 0.4856, 0.9554, 0.5933], ["Ta", 0.2227, 0.0108, 0.6754], ["O", 0.4435, 0.9508, 0.8075], ["O", 0.592, 0.5041, 0.7167], ["O", 0.6934, 0.7549, 0.5365], ["Hf", 0.7538, 0.6863, 0.5974], ["O", 0.3843, 0.6398, 0.528], ["Hf", 0.418, 0.6657, 0.4529], ["O", 0.9206, 0.8702, 0.4563], ["Hf", 0.8699, 0.2485, 0.6491], ["Hf", 0.2422, 0.2987, 0.4093], ["O", 0.7708, 0.2829, 0.7095], ["Ta", 0.5831, 0.4446, 0.4379], ["Hf", 0.3014, 0.924, 0.4416], ["O", 0.0893, 0.966, 0.8263], ["O", 0.0078, 0.4135, 0.7981], ["O", 0.8088, 0.5075, 0.7765], ["O", 0.6637, 0.7657, 0.3261], ["Ta", 0.7831, 0.4313, 0.3457], ["O", 0.8187, 0.5501, 0.2931], ["Ta", 0.5584, 0.1584, 0.821], ["O", 0.9519, 0.826, 0.5699], ["O", 0.5416, 0.5703, 0.6232], ["O", 0.6509, 0.3231, 0.8641], ["O", 0.1372, 0.7688, 0.4888], ["Hf", 0.8968, 0.2179, 0.7666], ["O", 0.1805, 0.0551, 0.5874], ["O", 0.4046, 0.8321, 0.4468], ["Ta", 0.3299, 0.2067, 0.5305], ["H", 0.547, 0.4711, 0.259], ["H", 0.1858, 0.4151, 0.2093], ["H", 0.7125, 0.6758, 0.2048], ["H", 0.0961, 0.0175, 0.2654], ["H", 0.8376, 0.7745, 0.8416], ["H", 0.1031, 0.0223, 0.8556], ["H", 0.7922, 0.0011, 0.8267], ["H", 0.861, 0.6625, 0.9183]]}, "structure_after_r2scan": {"lattice_angstrom": [[11.46, 0.0, 0.0], [-5.73, 9.924, 0.0], [0.0, 0.0, 26.178]], "sites_fractional": [["Mo", 0.1327, 0.6893, 0.0594], ["Se", 0.7984, 0.357, 0.9954], ["Se", 0.798, 0.3554, 0.1226], ["Mo", 0.2979, 0.0221, 0.059], ["Se", 0.9664, 0.6896, 0.9969], ["Se", 0.9657, 0.6902, 0.1228], ["Mo", 0.1313, 0.1892, 0.0588], ["Se", 0.7979, 0.8555, 0.995], ["Se", 0.7985, 0.8593, 0.1217], ["Mo", 0.2987, 0.5223, 0.0591], ["Se", 0.9657, 0.1905, 0.995], ["Se", 0.9641, 0.1887, 0.1221], ["Mo", 0.4649, 0.8559, 0.0587], ["Se", 0.1323, 0.5228, 0.9956], ["Se", 0.1317, 0.5218, 0.1227], ["Mo", 0.4634, 0.3542, 0.0596], ["Se", 0.1314, 0.0225, 0.9954], ["Se", 0.131, 0.0226, 0.1226], ["Mo", 0.6315, 0.6899, 0.0591], ["Se", 0.2985, 0.3557, 0.9955], ["Se", 0.2975, 0.3548, 0.1225], ["Mo", 0.7981, 0.0235, 0.0579], ["Se", 0.465, 0.6888, 0.9954], ["Se", 0.4651, 0.6898, 0.1226], ["Mo", 0.6313, 0.1896, 0.0587], ["Se", 0.298, 0.8558, 0.9954], ["Se", 0.299, 0.8562, 0.1226], ["Mo", 0.7981, 0.5224, 0.0595], ["Se", 0.4641, 0.1889, 0.9954], ["Se", 0.4645, 0.1879, 0.1228], ["Mo", 0.9645, 0.8566, 0.0591], ["Se", 0.6288, 0.5202, 0.9969], ["Se", 0.6307, 0.5221, 0.1227], ["Mo", 0.9649, 0.3561, 0.0589], ["Se", 0.6307, 0.0231, 0.9948], ["Se", 0.632, 0.0229, 0.1219], ["O", 0.2156, 0.556, 0.6103], ["Hf", 0.1144, 0.6306, 0.6517], ["Ta", 0.8804, 0.4599, 0.5529], ["O", 0.9244, 0.5341, 0.4856], ["Ta", 0.512, 0.1599, 0.3762], ["Hf", 0.0213, 0.4388, 0.4462], ["Hf", 0.0057, 0.9313, 0.3722], ["Ta", 0.0228, 0.5689, 0.7895], ["Hf", 0.5046, 0.564, 0.3423], ["Hf", 0.2132, 0.6206, 0.5339], ["O", 0.7217, 0.9918, 0.4583], ["O", 0.0437, 0.4335, 0.525], ["O", 0.7615, 0.5228, 0.5648], ["O", 0.1253, 0.8663, 0.4086], ["O", 0.4144, 0.0504, 0.6374], ["O", 0.8616, 0.2537, 0.4378], ["O", 0.3992, 0.3079, 0.5914], ["O", 0.0887, 0.3176, 0.4042], ["Hf", 0.2619, 0.9423, 0.7978], ["O", 0.1199, 0.9128, 0.7394], ["O", 0.6744, 0.0902, 0.6367], ["O", 0.7282, 0.1506, 0.8077], ["O", 0.8297, 0.6294, 0.66], ["O", 0.903, 0.0275, 0.5336], ["Hf", 0.7727, 0.4674, 0.6999], ["O", 0.5749, 0.5575, 0.2712], ["O", 0.0737, 0.1691, 0.7564], ["O", 0.2108, 0.3679, 0.2395], ["O", 0.6794, 0.3336, 0.4158], ["O", 0.8739, 0.3281, 0.3304], ["O", 0.1927, 0.1126, 0.2576], ["O", 0.155, 0.1342, 0.3643], ["O", 0.0643, 0.0292, 0.6756], ["O", 0.5993, 0.3188, 0.6605], ["Hf", 0.9502, 0.691, 0.438], ["Hf", 0.8849, 0.1808, 0.3685], ["Hf", 0.8079, 0.713, 0.294], ["O", 0.5305, 0.7108, 0.7062], ["O", 0.7829, 0.8401, 0.7281], ["O", 0.2997, 0.0206, 0.5095], ["O", 0.7671, 0.2788, 0.5365], ["O", 0.3568, 0.0134, 0.7283], ["O", 0.6351, 0.7566, 0.4413], ["O", 0.3078, 0.8143, 0.5717], ["Hf", 0.6361, 0.6675, 0.7654], ["O", 0.2334, 0.2338, 0.4875], ["O", 0.4352, 0.4789, 0.4288], ["O", 0.3164, 0.3852, 0.3361], ["O", 0.5351, 0.8157, 0.6207], ["O", 0.5016, 0.3114, 0.4977], ["O", 0.6142, 0.5275, 0.8193], ["O", 0.5547, 0.9522, 0.7176], ["O", 0.8586, 0.9884, 0.3782], ["Hf", 0.401, 0.624, 0.6423], ["O", 0.3266, 0.4306, 0.6764], ["Ta", 0.1717, 0.2428, 0.2927], ["O", 0.979, 0.8927, 0.2995], ["O", 0.9523, 0.5894, 0.8512], ["Ta", 0.7467, 0.5018, 0.846], ["O", 0.6283, 0.4998, 0.3672], ["Hf", 0.6447, 0.8771, 0.3817], ["O", 0.0314, 0.3334, 0.7015], ["O", 0.4552, 0.6952, 0.3729], ["O", 0.7394, 0.5819, 0.4606], ["Hf", 0.9703, 0.9579, 0.7622], ["O", 0.831, 0.7752, 0.8059], ["O", 0.8176, 0.7366, 0.2192], ["O", 0.38, 0.1016, 0.8403], ["Hf", 0.9843, 0.0065, 0.5969], ["O", 0.9993, 0.5722, 0.7153], ["O", 0.3694, 0.9894, 0.3665], ["O", 0.508, 0.0939, 0.4461], ["O", 0.0549, 0.6419, 0.5771], ["O", 0.6172, 0.2716, 0.3214], ["Hf", 0.4209, 0.7886, 0.7582], ["O", 0.2202, 0.5641, 0.455], ["Hf", 0.5631, 0.1314, 0.6951], ["O", 0.2049, 0.7307, 0.7907], ["Ta", 0.4738, 0.3894, 0.658], ["O", 0.295, 0.6908, 0.6928], ["Hf", 0.6868, 0.9038, 0.6787], ["O", 0.8794, 0.723, 0.3724], ["Ta", 0.7903, 0.8814, 0.4892], ["O", 0.157, 0.8318, 0.6441], ["O", 0.5804, 0.0156, 0.5325], ["O", 0.3176, 0.209, 0.6848], ["O", 0.4187, 0.2494, 0.3982], ["O", 0.6717, 0.0673, 0.3679], ["O", 0.5646, 0.2289, 0.7618], ["O", 0.9142, 0.4303, 0.6278], ["O", 0.779, 0.6276, 0.9004], ["O", 0.8859, 0.0465, 0.8113], ["O", 0.9495, 0.5335, 0.394], ["O", 0.5142, 0.7191, 0.8002], ["O", 0.8048, 0.8768, 0.6272], ["O", 0.8387, 0.0859, 0.7047], ["Hf", 0.143, 0.2447, 0.6869], ["O", 0.0202, 0.1956, 0.622], ["Hf", 0.152, 0.8551, 0.5594], ["O", 0.9973, 0.19, 0.3046], ["Hf", 0.685, 0.1405, 0.4781], ["Hf", 0.4929, 0.9527, 0.5945], ["Ta", 0.2301, 0.0063, 0.6763], ["O", 0.4497, 0.9446, 0.8072], ["O", 0.5994, 0.4988, 0.7163], ["O", 0.6999, 0.7505, 0.5373], ["Hf", 0.7616, 0.6809, 0.5977], ["O", 0.394, 0.6355, 0.5309], ["Hf", 0.4279, 0.6586, 0.4554], ["O", 0.9269, 0.8629, 0.4566], ["Hf", 0.8768, 0.2427, 0.6493], ["Hf", 0.2512, 0.2932, 0.4105], ["O", 0.7782, 0.2776, 0.7101], ["Ta", 0.5903, 0.434, 0.4381], ["Hf", 0.3095, 0.9165, 0.4423], ["O", 0.0964, 0.9607, 0.827], ["O", 0.0138, 0.4069, 0.7984], ["O", 0.8175, 0.5051, 0.776], ["O", 0.6736, 0.7605, 0.3284], ["Ta", 0.7898, 0.4244, 0.3455], ["O", 0.8273, 0.5442, 0.2935], ["Ta", 0.5651, 0.1532, 0.8224], ["O", 0.9602, 0.8206, 0.5702], ["O", 0.5504, 0.5653, 0.6231], ["O", 0.6579, 0.3181, 0.8645], ["O", 0.1515, 0.7618, 0.4904], ["Hf", 0.9023, 0.2118, 0.7673], ["O", 0.1893, 0.0497, 0.5885], ["O", 0.4121, 0.8234, 0.4487], ["Ta", 0.3384, 0.1998, 0.5313], ["H", 0.5565, 0.4732, 0.2561], ["H", 0.1732, 0.4185, 0.2246], ["H", 0.7368, 0.6725, 0.2016], ["H", 0.1214, 0.018, 0.2633], ["H", 0.8417, 0.7687, 0.8423], ["H", 0.1049, 0.01, 0.8579], ["H", 0.801, 0.9962, 0.8289], ["H", 0.8641, 0.661, 0.9183]]}, "definitions": "The barrier for holes is the channel's valence edge less the insulator's, and that for electrons is the insulator's conduction edge less the channel's. By our own rule, the glass's valence edge passes over one filled level for every 20 anions, which in oxides usually puts it 0.2 to 0.7 eV under the highest, and with nitrogen can put it further. Its conduction edge passes over up to as many empty levels that are spread over fewer than ten atoms.", "run_times": ["r²SCAN and HSE06 on the channel in our DFT code, 2 runs (3 to 12 atoms): 10 to 58 s each on 16 vCPUs (AMD EPYC).", "melt, quench and vibrations of the glass with PET-MAD, 6 runs (104 atoms): 1,465 to 3,469 s each on 4 vCPUs (AMD EPYC, Intel Xeon).", "r²SCAN relaxation of the glass in our DFT code, 6 runs (104 atoms): 164 to 480 s each on 16 vCPUs (AMD EPYC).", "levels of the glass in our DFT code, once with HSE06 and twice with dielectric-dependent PBE0, 6 runs (104 atoms): 425 to 805 s each on 16 vCPUs (AMD EPYC, Intel Xeon).", "melt and quench of the film with PET-MAD, 16 runs (138 atoms): 1,386 to 2,705 s each on 4 vCPUs (AMD EPYC, Intel Xeon).", "relaxation of the sheet on the film with PET-MAD and D3, 16 runs (174 atoms): 531 to 1,903 s each on 4 vCPUs (AMD EPYC).", "r²SCAN+rVV10 relaxation of the stack in our DFT code, 16 runs (174 atoms): 108 to 209 s each on 16 vCPUs (AMD EPYC, Intel Xeon)."]}